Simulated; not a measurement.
{"formula": "SrNpO2(SeO3)2", "space_group": "P-1", "property": "magnetic ground state among collinear orders", "method": {"name": "r²SCAN+U (U = 1 eV on Np)", "program": "dft", "known_error": "Our tests don't give its error for the magnetic order of a compound of Np or Pu, and it can choose the wrong order, or give one to a crystal that really has none."}, "notes": ["The moments are spins alone, and a site's is that within a sphere whose radius is about 0.4 of its atom's shortest bond.", "A label such as O2 counts that element's sites, in the structure's order.", "The values with spin–orbit coupling rest on a further run, with no atom moved and the spins started along c. All the others leave it out. A small change in an actinide's spin doesn't show that the coupling matters little.", "The moments on neptunium are the spins alone, without the orbital moment, which opposes the spin and is usually as large or larger. The real moments on neptunium, and their order, may be quite different, or they may vanish.", "With spin–orbit coupling a gap in r²SCAN+U is usually too narrow, so it needn't be nearer the real one than the gap without."], "caution": "Some of these results are doubtful; see the notes after them.", "structure": {"cell": {"a": 5.718, "b": 6.802, "c": 11.281, "alpha": 104.37, "beta": 93.95, "gamma": 109.71}, "sites": [["Sr", "2i", 0.165, 0.252, 0.4389], ["Np", "2i", 0.3314, 0.7325, 0.836], ["Se", "2i", 0.1982, 0.1885, 0.8768], ["Se", "2i", 0.2295, 0.6957, 0.3418], ["O", "2i", 0.0576, 0.5167, 0.6563], ["O", "2i", 0.0672, 0.6574, 0.9089], ["O", "2i", 0.1789, 0.8975, 0.4424], ["O", "2i", 0.1807, 0.9792, 0.7523], ["O", "2i", 0.3838, 0.4128, 0.8408], ["O", "2i", 0.4056, 0.1948, 0.2415], ["O", "2i", 0.4216, 0.6263, 0.4273], ["O", "2i", 0.4056, 0.135, 0.9702]], "relaxed_in": "r²SCAN+U (U = 1 eV on Np)", "starting_structure": "a guess, made by putting other elements into another crystal's structure, and relaxing or resizing it with learned potentials"}, "values": {"magnetic_order": "antiferromagnetic", "kind_of_order_is_decided_in_this_method": false, "net_moment_μB_per_formula_unit": 0.0, "site_moments_μB": {"Np": [0.8, -0.8], "O2": [0.04, -0.04], "O6": [0.04, -0.04]}, "with_spin_orbit": {"sizes_of_spin_moments_μB": {"Np": 0.72}}, "without_it_on_the_same_k_points": {"sizes_of_spin_moments_μB": {"Np": 0.8}}, "list_of_orders": [{"order": "the ground state's order (spins opposed in all of the Np–Np pairs at 4.27 Å, none at 5.72 Å, all at 6.03 Å and all at 7.61 Å)", "energy_meV_per_magnetic_atom": -0.2}, {"order": "spins opposed in all of the Np–Np pairs at 4.27 Å, all at 5.72 Å, all at 6.03 Å and none at 7.61 Å", "energy_meV_per_magnetic_atom": -0.2}, {"order": "spins opposed in all of the Np–Np pairs at 4.27 Å, none at 5.72 Å, all at 6.03 Å and none at 7.61 Å", "energy_meV_per_magnetic_atom": -0.2}, {"order": "spins opposed in all of the Np–Np pairs at 4.27 Å, all at 5.72 Å, all at 6.03 Å and all at 7.61 Å", "energy_meV_per_magnetic_atom": -0.2}, {"order": "parallel spins", "energy_meV_per_magnetic_atom": 0}]}, "ground_state": {"method": "r²SCAN+U", "program": "dft", "energy_above_hull_meV_per_atom": 16}, "notes_on_the_results": {"notes": ["By their coarse meshes of k-points, the list's energies can be several meV off.", "The lowest orders that were compared lie within 1 meV per magnetic atom of each other, so in this method the crystal would order only below about 10 K, if at all, unless other pairs of spins couple more strongly.", "The magnetic order is undecided, since the lowest states are too close to rank with confidence. One of them has a net moment of 1.0 μB per formula unit, and the values are for another. Spins are opposed in all of the Np–Np pairs at 4.27 Å and in none at 5.72 Å. The spins form alternating (001) layers, 3.5 to 7.2 Å apart.", "This is the lowest state found from 17 collinear starts. The list's distances and energies, per Np, are from rougher runs with fewer k-points, on the structure relaxed from parallel spins. With the full k-points, and relaxed only where that promised a gain, this state lies 0.2 meV per Np below parallel spins. Relaxing this order promised next to no gain, so its structure is the one to which the parallel start relaxed. The gap depends on the order: in r²SCAN+U and on the same k-points, another state, with a net moment of 1.0 μB per formula unit, has a gap that is 0.09 eV narrower. The list leaves out further states, from −0.2 up.", "The electrons with a U may settle in several states, and this is the lowest that a search found in this cell."]}}